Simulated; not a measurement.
{"formula": "PbFe12O19", "space_group": "P6_3/mmc", "property": "the gap and the moments in a hybrid functional", "method": {"name": "a hybrid functional, starting from the crystal as relaxed in r²SCAN+U (U = 2.5 eV on Fe)", "program": "dft", "settings": {"hybrid": "r2SCAN0"}, "run_in": "r²SCAN0", "as_run": ["The DFT code calculated the crystal as relaxed in r²SCAN+U, with no atom moved and in its magnetic order, in r²SCAN0, which has 25% exact exchange at every range, with the rest of exchange and correlation from r²SCAN."], "in_general": "Bands and any moments are made self-consistent in the hybrid from the ground state's magnetic order, with atoms held and without spin–orbit coupling. The less a crystal screens, the more exact exchange it needs. In our tests against 125 nonmagnetic solids' measured gaps, HSE06 was mostly nearer where PBE0 gave under 5 eV, which averaged 0.5 too wide. PBE0 was nearer above. Beyond 6.5 eV both fell short. The DFT code gives the levels and the moments, and our own scripts find the band edges among them.", "caveats": ["Spin–orbit coupling, which is left out, may narrow this gap. In our tests on 186 insulators with lead, pooled over methods from PBE and r²SCAN to hybrids and G₀W₀, it took 0.3 eV off the gap in the median, and up to 1.4."]}, "notes": ["The DFT code calculated the crystal as relaxed in r²SCAN+U, with no atom moved and in its magnetic order, in r²SCAN0, which has 25% exact exchange at every range, with the rest of exchange and correlation from r²SCAN."], "structure": {"cell": {"a": 5.906, "c": 23.056}, "sites": [["Pb", "2c", "1/3", "2/3", 0.25], ["Fe", "2a", 0, 0, 0], ["Fe", "2b", 0, 0, 0.25], ["Fe", "4f", "1/3", "2/3", 0.5272], ["Fe", "4f", "1/3", "2/3", 0.6909], ["Fe", "12k", 0.1687, 0.3374, 0.1091], ["O", "4e", 0, 0, 0.152], ["O", "4f", "1/3", "2/3", 0.0552], ["O", "6h", 0.8178, 0.6356, 0.25], ["O", "12k", 0.1568, 0.3136, 0.5525], ["O", "12k", 0.4966, 0.9932, 0.1507]], "relaxed_in": "r²SCAN+U (U = 2.5 eV on Fe)", "starting_structure": "a calculated one from the Materials Project"}, "values": {"band_gap_by_r²SCAN0_in_eV": 4.16}, "notes_on_the_results": {"notes": ["Band gap (r²SCAN0): 4.16 eV, from the top of the valence bands at Γ in the majority spin to the bottom of the conduction bands at Γ in the other. The least direct gap within one spin is 4.45 eV, at Γ. Spin–orbit coupling, which is left out, may narrow this gap. In our tests on 186 insulators with lead, pooled over methods from PBE and r²SCAN to hybrids and G₀W₀, it took 0.3 eV off the gap in the median, and up to 1.4. r²SCAN+U's own gap is 1.88 eV, and its least direct gap within one spin is 2.18 eV.", "Moments in r²SCAN0: Fe1 4.09 (3.96 before), Fe2 3.89 (3.75 before), Fe3 3.91 (3.75 before), Fe4 4.06 (3.90 before), Fe5 4.02 (3.89 before), O1 0.38 (0.38 before), O5 0.18 (0.18 before) μB, with a net moment of 20.00 μB per formula unit."]}, "run_times": {"this_calculation": ["r²SCAN0 single point with band energies (64 atoms, 9 k-points, bands at 1 k-point, spin-polarised): 96 s on 32 vCPUs (Intel Xeon)."]}}